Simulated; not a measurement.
{"formula": "ScRhSn4", "space_group": "I4/mcm", "property": "Bader charges", "method": {"name": "r²SCAN, with Bader's analysis of the density", "program": "our DFT code", "known_error": "In our tests on over 100 crystals, our DFT code's and VASP's mean charges of an element differed by 0.01 e in the median, and by about 0.3 e at most, in perchlorates, where our DFT code's match a calculation with all the electrons."}, "notes": ["A Bader charge is not an oxidation state: in a salt it's usually smaller, and in an alloy it also counts how the atoms share the space.", "Our own script averages the atoms' charges, and gives any maximum of the density on a bond between two like atoms of a non-metal or metalloid to those atoms.", "Electrons between the atoms, as in an electride, count as an atom's unless the density has a maximum there.", "The values leave out spin–orbit coupling.", "The remaining notes are on the crystal's structure and ground state.", "r²SCAN puts grey tin, the reference for Sn, about 0.1 eV per atom too far below white tin, the metal (against the real difference in Mehl et al., arXiv:2010.07168). So a metal's formation energy can be about 0.1 eV too high for each Sn atom, as our fit to measured intermetallics also finds, with a wide scatter. That changes its energy above the hull only where elemental Sn is a competing phase."], "values": {"mean_charges_e": {"Sc": 1.45, "Rh": -0.88, "Sn": -0.14}, "mean_basin_volumes_Å3": {"Sc": 12.6, "Rh": 20.1, "Sn": 25.9}}, "structure": {"cell": {"a": 6.442, "c": 13.135}, "sites": [["Sc", "4a", 0, 0, 0.25], ["Rh", "4c", 0, 0, 0], ["Sn", "16l", 0.1677, 0.6677, 0.1104]], "relaxed_in": "r²SCAN", "starting_structure": "a calculated one from the Alexandria database"}, "ground_state": {"method": "r²SCAN", "program": "our DFT code", "energy_above_hull_meV_per_atom": 92, "magnetic_order": "none"}, "run_times": {"this_property": ["Our DFT code, r²SCAN single point with Bader charges (12 atoms, 392 k-points): 49 s on 4 vCPUs (Intel Xeon)."]}}